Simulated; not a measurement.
{"formula": "K4BeF6", "space_group": "Cc", "property": "Bader charges", "method": {"name": "r²SCAN, with Bader's analysis of the density", "program": "our DFT code", "known_error": "In our tests on over 100 crystals, our DFT code's and VASP's mean charges of an element differed by 0.01 e in the median, and by about 0.3 e at most, in perchlorates, where our DFT code's match a calculation with all the electrons."}, "notes": ["A Bader charge is not an oxidation state: in a salt it's usually smaller, and in an alloy it also counts how the atoms share the space.", "Our own script averages the atoms' charges, and gives any maximum of the density on a bond between two like atoms of a non-metal or metalloid to those atoms.", "The remaining notes are on the crystal's structure and ground state.", "The gap of a halide in r²SCAN is typically 25 to 35% too narrow, by our tests."], "caution": "The crystal's structure or ground state is in some doubt; see the notes after the results.", "values": {"mean_charges_e": {"K": 0.89, "Be": 1.77, "F": -0.89}, "mean_basin_volumes_Å3": {"K": 19.2, "Be": 1.3, "F": 16.9}}, "structure": {"cell": {"a": 13.27, "b": 5.897, "c": 9.574, "beta": 105.4}, "sites": [["K", "4a", 0, 0.0878, 0], ["K", "4a", 0.0349, 0.4112, 0.3245], ["K", "4a", 0.1955, 0.2185, 0.7486], ["K", "4a", 0.3077, 0.2866, 0.1387], ["Be", "4a", 0.2922, 0.1982, 0.4767], ["F", "4a", 0.0047, 0.1512, 0.7351], ["F", "4a", 0.1854, 0.0869, 0.4737], ["F", "4a", 0.1159, 0.4201, 0.0959], ["F", "4a", 0.28, 0.4347, 0.4023], ["F", "4a", 0.3567, 0.2297, 0.6356], ["F", "4a", 0.3528, 0.0415, 0.3974]], "relaxed_in": "r²SCAN", "starting_structure": "a calculated one from the Alexandria database"}, "ground_state": {"method": "r²SCAN", "program": "our DFT code", "energy_above_hull_meV_per_atom": 56, "magnetic_order": "none"}, "notes_on_the_results": {"notes": ["The remaining notes are on the crystal's structure and ground state.", "The crystal's relaxation moved far from the starting structure."]}, "run_times": {"this_property": ["Our DFT code, r²SCAN single point with Bader charges (22 atoms, 120 k-points): 26 s on 16 vCPUs (Intel Xeon)."]}}